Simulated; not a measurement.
{"formula": "Ni2B", "space_group": "I4/mcm", "property": "relaxed structure and ground state", "method": {"name": "PBE0", "program": "dft", "in_general": "The crystal is relaxed with density functional theory in a plane-wave PAW code, using PBE0, a hybrid functional with a quarter of exact exchange, with spin. DFT starts from a learned potential's guess (PET-MAD or PET-OMat) where that lies near the starting structure, and from the starting structure too where the guess goes far. A few collinear magnetic orders are tried wherever a moment survives, and the relaxation keeps the starting symmetry unless such an order lowers it. All this is at 0 K, for perfectly ordered crystals, without zero-point energy, spin–orbit coupling, a Hubbard U or long-range dispersion forces. Here r²SCAN relaxes each crystal first and searches its magnetic orders. PBE0 then relaxes it again on a coarser k-mesh, and its energy is corrected to the usual mesh by the change that r²SCAN shows between the two. In HSE06, where we tested it, that leaves an error of about 2 meV per atom in an insulator, and up to 20 in a metal. Where both functionals give a crystal no moments and a gap of over 0.15 eV, and r²SCAN shows that the coarser mesh displaces its structure, that is corrected in the same way.", "caveats": ["Elemental Ni's magnetic order and energy are in doubt, since its d orbitals have several states. In our tests in HSE06, a ferromagnet of lower symmetry lay 0.05 eV per atom below the cubic one that was compared."]}, "notes": ["PBE0 began from r²SCAN's result, and ran on a coarser k-mesh. Its energy is corrected to the usual mesh by the change that r²SCAN shows between the two, which in a metal leaves it uncertain by 5 to 20 meV per atom.", "Elemental Ni's magnetic order and energy are in doubt, since its d orbitals have several states. In our tests in HSE06, a ferromagnet of lower symmetry lay 0.05 eV per atom below the cubic one that was compared."], "values": {"volume_Å3_per_atom": 8.49, "density_g_per_cm3": 8.36, "formation_energy_eV_per_atom": -0.205, "band_gap_eV": 0.0, "magnetic_order": "none"}, "structure": {"cell": {"a": 4.893, "c": 4.253}, "sites": [["Ni", "8h", 0.1705, 0.6705, 0], ["B", "4a", 0, 0, 0.25]], "relaxed_in": "PBE0", "starting_structure": "a measured one from the Crystallography Open Database", "before_relaxation": {"space_group": "I4/mcm", "cell": {"a": 4.991, "c": 4.247}, "sites": [["Ni", "8h", 0.1677, 0.6677, 0], ["B", "4a", 0, 0, 0.25]]}}, "measured": ["Measured at an unlisted temperature: a = 4.991 Å and c = 4.247 Å (Havinga et al., Journal of the Less Common Metals, 1972; COD 1511265). The relaxed volume is 3.8% smaller. In the measured cell, the relaxed fractional coordinates put every atom within 0.02 Å of its measured place."], "notes_on_the_results": {"notes": ["Relaxed Ni₂B: space group I4/mcm, 6 atoms in the primitive cell, 8.49 Å³ per atom, 8.36 g/cm³", "Neighbours: Ni has 4 B at 2.10 Å and 11 Ni at 2.36 to 2.70 Å. B has 8 Ni at 2.10 Å and 2 B at 2.13 Å.", "Formation energy: −0.205 eV per atom, from fcc Ni (space group Fm-3m, antiferromagnetic in the lowest state that our search found in PBE0, unlike the real metal) and α-rhombohedral B (space group R-3m).", "Magnetism: no moments. No lower state with moments came from a search in r²SCAN, or from a start with high spins in PBE0.", "r²SCAN had relaxed the crystal to 8.53 Å³ per atom.", "Band gap (PBE0): none, so it is a metal."]}, "run_times": {"this_calculation": ["r²SCAN single point, 14 runs: from 4 s (6 atoms, 6×6×6 k-mesh) to 15 s (12 atoms, 360 k-points, spin-polarised, light settings) on 4 vCPUs (AMD EPYC), summing to 2.1 min.", "r²SCAN relaxation (6 atoms, 9×9×9 k-mesh, 9 steps): 11 s on 4 vCPUs (AMD EPYC).", "PBE0 single point, 3 runs (6 atoms, 6×6×6 k-mesh): from 47 s (spin-polarised) to 77 s on 16 vCPUs (AMD EPYC), summing to 3.2 min.", "PBE0 relaxation (6 atoms, 6×6×6 k-mesh, 6 steps): 87 s on 16 vCPUs (Intel Xeon).", "Together these used 84 vCPU-minutes."]}}